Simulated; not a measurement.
{"formula": "Tl3CrSn2Te6", "space_group": "C2/m", "property": "magnetic ground state among collinear orders", "method": {"name": "r²SCAN+rVV10", "program": "dft", "known_error": "On metals of V to Ni other than oxides and halides in our tests, it told rightly whether a magnet has a net moment or is an antiferromagnet in 82 of 96, made strong magnets' net moments 14% too large on average, and gave moments to 13 of 22 that have no magnetic order. Its competing phases and elements may have used any of our builds. Put on one zero, their energies agreed within 0.13 meV per atom in nine of ten, but about one magnetic run in fifty ended in another state."}, "notes": ["The moments are spins alone, and a site's is that within a sphere whose radius is about 0.4 of its atom's shortest bond.", "A label such as Te1 counts that element's sites, in the structure's order.", "The values with spin–orbit coupling rest on a further run, with no atom moved and the spins started along c. All the others leave it out.", "Plain r²SCAN's moments in the antiferromagnetic metals that we tested were about right where the measured ones are large, but 1 to 2 μB too high where those are about 2 μB or less. Plain r²SCAN also gives moments, small or large, to many metals that have no magnetic order."], "caution": "Some of these results are doubtful; see the notes after them.", "values": {"magnetic_order": "antiferromagnetic", "kind_of_order_is_decided_in_this_method": false, "net_moment_μB_per_formula_unit": 0.0, "site_moments_μB": {"Cr": [3.09, -3.09], "Sn": [0.03, -0.03], "Te1": [0.09, -0.09], "Te2": [0.09, -0.09]}, "with_spin_orbit": {"sizes_of_spin_moments_μB": {"Cr": 3.12}}, "without_it_on_the_same_k_points": {"sizes_of_spin_moments_μB": {"Cr": 3.09}}, "list_of_orders": [{"order": "parallel spins", "energy_meV_per_magnetic_atom": 0}, {"order": "the ground state's order (spins opposed in none of the Cr–Cr pairs at 7.41 Å and half at 8.16 Å)", "energy_meV_per_magnetic_atom": 2.3}, {"order": "spins opposed in none of the Cr–Cr pairs at 7.41 Å and all at 8.16 Å", "energy_meV_per_magnetic_atom": 17.3}, {"order": "spins opposed in all of the Cr–Cr pairs at 7.41 Å and none at 8.16 Å", "energy_meV_per_magnetic_atom": 52}]}, "structure": {"cell": {"a": 7.455, "b": 12.826, "c": 8.157, "beta": 107.51}, "sites": [["Tl", "2a", 0, 0, 0], ["Tl", "4g", 0, 0.3211, 0], ["Cr", "2d", 0, 0.5, 0.5], ["Sn", "4h", 0, 0.1648, 0.5], ["Te", "4i", 0.2658, 0, 0.7133], ["Te", "8j", 0.2201, 0.3472, 0.7041]], "relaxed_in": "r²SCAN+rVV10", "starting_structure": "a calculated one from the Alexandria database"}, "ground_state": {"method": "r²SCAN+rVV10", "program": "dft", "energy_above_hull_meV_per_atom": 18}, "notes_on_the_results": {"notes": ["By their coarse meshes of k-points, the list's energies can be several meV off.", "The magnetic order is undecided, since the lowest states are too close to rank with confidence. One of them has a net moment of 2.2 μB per formula unit, and the values are for another. Spins are parallel out to 7.45 Å, and opposed in half of the Cr–Cr pairs at 8.16 Å and in half at 9.25 Å. The spins form (001) layers 7.8 Å apart, two up and two down. With its spins parallel, the net moment is 2.20 μB per formula unit, which counts the spin outside the spheres too.", "This is the lowest state found from seven collinear starts. The list's distances and energies, per Cr, are from rougher runs with fewer k-points, on the structure relaxed from parallel spins. With the two compared states relaxed and with the full k-points, this state lies 2.9 meV per Cr below parallel spins. The list leaves out further states, from +58 up."]}}